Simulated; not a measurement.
{"formula": "KNaSnF6", "space_group": "Pna2_1", "property": "second-order optical susceptibility", "method": {"name": "r²SCAN perturbation theory to third order, for the electrons at low frequency with the ions held", "program": "The DFT code, with our own scripts for the figures over directions", "known_error": "In our tests on 17 crystals with gaps over 1.5 eV in r²SCAN, a main entry was typically 15% from the one measured with infrared light and at worst 3 times it, in NaNO₂, and small entries were far rougher."}, "notes": ["The response has local fields but no excitons, and keeps r²SCAN's own gap, which is about 6.4 eV on its k-mesh, though a mesh can miss the band edges.", "d is half of χ⁽²⁾, in Voigt's notation with x, y and z along a, b and c. Symmetry, and Kleinman's at low frequency, gives the entries that aren't listed, and all change sign in the inverted crystal.", "A powder's d is Kurtz and Perry's root mean square over orientations, which ignores phase matching. The largest d is a size, without its sign.", "Miller's ratio is the powder's d over the cube of the mean linear susceptibility.", "Where a cation has a lone pair, as Pb, Bi and Sn can, r²SCAN can greatly overstate the polar distortion, as it did in PbTiO₃ and Sn₂P₂S₆.", "The values leave out spin–orbit coupling.", "The remaining notes are on the crystal's structure and ground state.", "The gap of a halide in r²SCAN is typically 25 to 35% too narrow, by our tests."], "values": {"powder_d_pm_per_V": 0.02, "largest_d_with_pump_and_harmonic_polarised_alike_pm_per_V": 0.04, "light_polarised_for_that_d": "at θ = 49° from z and φ = 0° from x", "d_pm_per_V": {"d31": 0.03, "d33": 0.02, "d32": -0.01}, "refractive_indices_for_light_polarised": {"along a": 1.376, "along b": 1.383, "along c": 1.379}, "miller_ratio_pm_per_V": 0.028}, "structure": {"cell": {"a": 11.779, "b": 5.977, "c": 8.11}, "sites": [["K", "4a", 0.0445, 0.0386, 0], ["Na", "4a", 0.1478, 0.5563, 0.2459], ["Sn", "4a", 0.1355, 0.5512, 0.7439], ["F", "4a", 0.0105, 0.2875, 0.282], ["F", "4a", 0.0408, 0.2814, 0.7027], ["F", "4a", 0.125, 0.6497, 0.5129], ["F", "4a", 0.141, 0.4538, 0.9763], ["F", "4a", 0.2092, 0.8342, 0.8069], ["F", "4a", 0.2198, 0.8996, 0.197]], "relaxed_in": "r²SCAN", "starting_structure": "a measured one from the Crystallography Open Database"}, "ground_state": {"method": "r²SCAN", "program": "dft", "energy_above_hull_meV_per_atom": 0, "magnetic_order": "none"}, "run_times": {"this_property": ["r²SCAN DFPT Raman tensors and χ⁽²⁾ with their ground state (36 atoms, 12 k-points, 24-point k-mesh for the density and further k-points of its own for the field's response): 2.9 min on 16 vCPUs (Intel Xeon)."]}}